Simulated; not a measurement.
{"formula": "Ag3Au13", "space_group": "Amm2", "property": "Mössbauer parameters", "of": {"nucleus": "197Au"}, "method": {"name": "r²SCAN", "program": "dft", "known_error": "Those of linear gold(I) were 11 to 38% too small, and those of square-planar gold(III) up to 1.9 mm/s off, most of all where the measured one is near zero."}, "notes": ["Spin–orbit coupling is left out, which can move the gradients at and beside Au. In our tests it moved some heavy elements' by next to nothing, and Bi's in Bi₂Se₃ by over half."], "caution": "Some of these results are doubtful; see the notes after them.", "structure": {"cell": {"a": 8.25, "b": 8.226, "c": 8.234}, "sites": [["Ag", "2a", 0, 0, 0], ["Ag", "4c", 0.2498, 0, 0.2492], ["Au", "2a", 0, 0, 0.4977], ["Au", "2b", 0.5, 0, 0.0009], ["Au", "2b", 0.5, 0, 0.4982], ["Au", "4c", 0.2495, 0, 0.7505], ["Au", "4d", 0, 0.2491, 0.2492], ["Au", "4e", 0.5, 0.2491, 0.2496], ["Au", "8f", 0.2493, 0.2496, 0.9997]], "relaxed_in": "r²SCAN", "starting_structure": "a calculated one from the Alexandria database"}, "values": {"sites": {"Au1": {"isomer_shift_mm_per_s": null, "quadrupole_splitting_mm_per_s": -0.28, "Vzz_1e21_V_per_m2": -2.6, "asymmetry": 0.3, "Vzz_axis": "along b"}, "Au2": {"isomer_shift_mm_per_s": null, "quadrupole_splitting_mm_per_s": -0.2}, "Au3": {"isomer_shift_mm_per_s": null, "quadrupole_splitting_mm_per_s": -0.28, "Vzz_1e21_V_per_m2": -2.46, "asymmetry": 0.63, "Vzz_axis": "along b"}, "Au4": {"isomer_shift_mm_per_s": null, "quadrupole_splitting_mm_per_s": 0.32, "Vzz_1e21_V_per_m2": 2.98, "asymmetry": 0.29, "Vzz_axis": "at 19° to its shortest bond (to Ag)"}, "Au5": {"isomer_shift_mm_per_s": null, "quadrupole_splitting_mm_per_s": 0.5, "Vzz_1e21_V_per_m2": 4.59, "asymmetry": 0.42, "Vzz_axis": "at 15° to its shortest bond (to Ag)"}, "Au6": {"isomer_shift_mm_per_s": null, "quadrupole_splitting_mm_per_s": -0.21, "Vzz_1e21_V_per_m2": -1.98, "asymmetry": 0.18, "Vzz_axis": "at 39° to its shortest bond (to Au)"}, "Au7": {"isomer_shift_mm_per_s": null, "quadrupole_splitting_mm_per_s": 0.46, "Vzz_1e21_V_per_m2": 4.2, "asymmetry": 0.45, "Vzz_axis": "at 19° to its shortest bond (to Ag)"}}}, "ground_state": {"method": "r²SCAN", "program": "dft", "energy_above_hull_meV_per_atom": 4, "magnetic_order": "none"}, "notes_on_the_results": {"notes": ["The parameters are for atoms at rest. Velocities are for the γ ray of 77.3 keV. The splitting has the sign of eQVzz, for the ground level's tabulated quadrupole moment Q of +547 mb (Stone, IAEA, INDC(NDS)-0833, 2021). A site's number counts its element's sites in the structure's order.", "At Au1 the isomer shift comes out as −0.59 mm/s.", "At Au1, a coarser mesh of k-points changes the quadrupole splitting by 0.07 mm/s.", "At Au2 the isomer shift comes out as −0.64 mm/s.", "At Au2, a coarser mesh of k-points changes the quadrupole splitting by 0.09 mm/s.", "So its gradient, in 10²¹ V/m², isn't given as a value: Vzz = −1.78 along b and η = 0.57.", "At Au3 the isomer shift comes out as −0.40 mm/s.", "At Au3, a coarser mesh of k-points changes the quadrupole splitting by 0.06 mm/s.", "At Au4 the isomer shift comes out as −0.66 mm/s.", "At Au4, a coarser mesh of k-points changes the quadrupole splitting by 0.05 mm/s.", "At Au5 the isomer shift comes out as −0.20 mm/s.", "At Au5, a coarser mesh of k-points changes the quadrupole splitting by 0.07 mm/s.", "At Au6 the isomer shift comes out as −0.51 mm/s.", "At Au6, a coarser mesh of k-points changes the quadrupole splitting by 0.05 mm/s.", "At Au7 the isomer shift comes out as −0.33 mm/s.", "At Au7, a coarser mesh of k-points changes the quadrupole splitting by 0.04 mm/s.", "By Löwdin's projections in the DFT code, Au4's d orbitals hold 9.79 electrons, and dxy + dx²−y² − (dxz + dyz)/2 − dz² is −0.01, with z along the axis of Vzz; Au5's d orbitals hold 9.79 electrons, and dxy + dx²−y² − (dxz + dyz)/2 − dz² is −0.01, with z along the axis of Vzz; Au7's d orbitals hold 9.78 electrons, and dxy + dx²−y² − (dxz + dyz)/2 − dz² is −0.01, with z along the axis of Vzz. These counts move charge from anions to cations, so they compare only between sites with like neighbours, and to about 0.03 electron. A positive imbalance makes Vzz more positive, but uneven p orbitals, which aren't counted, often outweigh it.", "The isomer shift is against a source in Pt, from the density at the nucleus by a straight line that is fitted to the measured shifts of 12 sites. It misses those by nearly a fifth of their range, so the shift isn't given as a value."]}, "run_times": {"this_property": ["r²SCAN single point with electric field gradients (16 atoms, 640 k-points): 2.5 min on 4 vCPUs (Intel Xeon).", "r²SCAN single point with electric field gradients on a coarser k-mesh as a check (16 atoms, 300 k-points): 2.9 min on 4 vCPUs (Intel Xeon).", "r²SCAN single point (16 atoms, 300 k-points): 66 s on 16 vCPUs (Intel Xeon).", "Together these used 39 vCPU-minutes."]}}